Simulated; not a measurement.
{"formula": "AgGeTe2", "space_group": "Pmn2_1", "property": "orbital make-up of the electronic states", "method": {"name": "r²SCAN+rVV10, with Löwdin's projections of the states", "program": "our DFT code", "known_error": "In our tests on 61 crystals, our DFT code and VASP agreed within 0.05 eV on a centre and 1 point on a share nine times in ten, but another choice of orbitals often changes a share by 10 to 60% of itself, and typically moves a centre by 0.1 eV, or by 0.3 for an early metal's d and 0.7 for a metal's p."}, "notes": ["Our DFT code projects the states on free atoms' orbitals, made orthogonal by Löwdin's method, and our own script averages over energy, so counts and shares are approximate.", "A shell's centre is the mean energy of the middle 80% of its filled states, over all its element's atoms, and its marks are the means around their 10% and 90% points. Its count includes its share of the bonds, so a formally empty shell has one too.", "Energies are from the Fermi level, and states are counted down to −12 eV, or −17 for Ge 4s, Ge 4p, Te 5s and Te 5p. A shell may have gaps between its marks, so its centre is a mean and needn't be a level. Weight in a distant band can pull a mark far out, and the centre too.", "Densities of states are of both spins, and are converged to about 5%, except beside narrow peaks and in dips. Those at the Fermi level are averaged over about 0.1 eV, so beside a steep edge they take in its tail.", "The rest of the states lies in shells that aren't named, such as most elements' outer s, or in no orbital, as between the atoms. Most metals' empty p shells aren't projected on, so their neighbours' counts and shares take in part of that weight.", "These states are calculated without spin–orbit coupling, which would split Te 5p."], "structure": {"cell": {"a": 5.231, "b": 6.639, "c": 6.719}, "sites": [["Ag", "2a", 0, 0.097, 0], ["Ge", "2a", 0, 0.404, 0.4279], ["Te", "2a", 0, 0.0115, 0.3987], ["Te", "2a", 0, 0.4845, 0.8356]], "relaxed_in": "r²SCAN+rVV10", "starting_structure": "a calculated one from the Alexandria database"}, "values": {"filled_shells": {"Ag 4d": {"electrons_per_atom": 9.9, "centre_eV": -4.14, "lower_mark_eV": -4.9, "upper_mark_eV": -2.6}, "Ge 4s": {"electrons_per_atom": 1.7, "centre_eV": -8.15, "lower_mark_eV": -12.3, "upper_mark_eV": -2.1}, "Ge 4p": {"electrons_per_atom": 2.4, "centre_eV": null, "lower_mark_eV": null, "upper_mark_eV": -1.0}, "Te 5s": {"electrons_per_atom": 1.8, "centre_eV": -11.32, "lower_mark_eV": -12.5, "upper_mark_eV": -6.2}, "Te 5p": {"electrons_per_atom": 4.3, "centre_eV": -2.79, "lower_mark_eV": -5.8, "upper_mark_eV": -0.5}}, "states_at_the_fermi_level_per_eV_per_atom": 0.47, "mean_states_per_eV_per_atom_in_ranges_from_the_fermi_level": {"−1.5 to 0 eV": 0.61, "−0.3 to 0 eV": 0.47, "0 to 0.3 eV": 0.32, "0 to 1.5 eV": 0.17}, "shares_at_the_fermi_level_percent": {"Te 5p": 69, "Ag 4d": 11, "Ge 4p": 8, "Ge 4s": 6, "Te 5s": 2, "the rest": 4}, "states_at_the_fermi_level_per_eV_per_atom_of_its_element": {"Ag 4d": 0.21, "Ge 4s": 0.1, "Ge 4p": 0.16, "Te 5s": 0.019, "Te 5p": 0.64}}, "ground_state": {"method": "r²SCAN+rVV10", "program": "our DFT code", "energy_above_hull_meV_per_atom": 90, "magnetic_order": "none"}, "notes_on_the_results": {"notes": ["Part of Ge 4p lies far down, among the s bands, which pull its lower mark down to −10.9 eV, and can pull its centre too, which comes out at −3.97 eV, so neither is given as a value.", "Within 1.5 eV of the Fermi level the density of states, per eV and atom and averaged over about 0.1 eV, is highest (0.79) at −0.50 eV. Within 1.5 eV of the Fermi level it is lowest (0.070) at +1.25 eV."]}, "run_times": {"this_property": ["Our DFT code, r²SCAN+rVV10 single point with density of states (8 atoms, 252 k-points, 1,300-point k-mesh for the density of states): 47 s on 16 vCPUs (AMD EPYC)."]}}